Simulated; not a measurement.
{"formula": "La6RhIn3", "space_group": "Pnnm", "property": "plasma frequency and Fermi velocity", "method": {"name": "r²SCAN", "program": "The DFT code and BoltzTraP2 26.3.1", "known_error": "In our tests on 28 metals, its plasma frequencies missed the measured ones by 13% in the median and were mostly too high, most of all in the magnets Fe and FeSn, at 1.7 and 2.6 times the measured."}, "notes": ["BoltzTraP2 interpolated the bands from 1905 irreducible k-points. The sums over the Fermi surface are at 300 K, without spin–orbit coupling. The plasma frequency is Drude's, unscreened. All electrons are taken to have one mean free path λ, which isn't calculated. Correlations that make electrons heavier are left out."], "structure": {"cell": {"a": 9.486, "b": 11.67, "c": 5.682}, "sites": [["La", "4g", 0.0073, 0.2329, 0], ["La", "4g", 0.3113, 0.9456, 0], ["La", "4g", 0.3449, 0.5636, 0], ["Rh", "2a", 0, 0, 0], ["In", "2c", 0, 0.5, 0], ["In", "4g", 0.3442, 0.247, 0]], "relaxed_in": "r²SCAN", "starting_structure": "a calculated one from the Alexandria database"}, "values": {"plasma_frequency_eV": 1.74, "rms_fermi_velocity_1e5_m_per_s": 2.14, "resistivity_times_mean_free_path_1e-16_ohm_m2": 37.8, "lowest_plasma_frequency_eV": 1.68, "highest_plasma_frequency_eV": 1.85, "resistivity_times_mean_free_path_along_best_axis_1e-16_ohm_m2": 36.0, "resistivity_times_mean_free_path_along_worst_axis_1e-16_ohm_m2": 40.4}, "ground_state": {"method": "r²SCAN", "program": "dft", "energy_above_hull_meV_per_atom": 72, "magnetic_order": "none"}, "notes_on_the_results": {"notes": ["The plasma frequency is 1.85 eV along a, 1.70 along b and 1.68 along c, with a root mean square of 1.74. On their own k-mesh, these sums have 0.80 states per eV and atom at the Fermi level.", "The resistivity times λ is 36.0 × 10⁻¹⁶ Ω m² along a, 37.2 along b and 40.4 along c, with a harmonic mean of 37.8.", "The remaining notes are on the crystal's structure and ground state.", "The crystal's relaxation began in space group P2_1/c with 20 atoms in the primitive cell, and ended within 0.03 Å of the higher symmetry of space group Pnnm."]}, "run_times": {"this_property": ["r²SCAN single point with band energies, 10 runs (20 atoms, 72 k-points): from 37 s (bands at 40 k-points) to 5.1 min (bands at 953 k-points) on 16 vCPUs, summing to 27 min.", "BoltzTraP2, band interpolation and Boltzmann transport, 5 runs (20 atoms): from 2 s (11 bands, 40 irreducible k-points) to 16 s (12 bands, 1,905 irreducible k-points) on 4 vCPUs (AMD EPYC), summing to 26 s.", "Together these used 7.2 vCPU-hours."]}}